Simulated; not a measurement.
{"formula": "MnTcBr6", "space_group": "P-31m", "property": "orbital make-up of the electronic states", "method": {"name": "r²SCAN+U+rVV10 (U = 1.7 eV on Mn), with Löwdin's projections of the states", "program": "our DFT code", "known_error": "In our tests on eleven compounds of Cr to Ni, VASP's U, which acts on other orbitals than our DFT code's, gave the d states 1 to 9 points more of the valence edge, in one made the lowest empty state another band's, and moved the d states' centre up by up to 0.4 eV and the anion's p down by up to 0.6 in the five where those were compared, while another choice of orbitals often changes a share by 10 to 60% of itself."}, "notes": ["Our DFT code projects the states on free atoms' orbitals, made orthogonal by Löwdin's method, and our own script averages over energy, so counts and shares are approximate.", "A shell's centre is the mean energy of the middle 80% of its filled states, over all its element's atoms, and its marks are the means around their 10% and 90% points. Its count includes its share of the bonds, so a formally empty shell has one too.", "Energies are from the valence-band top, and states are counted down to −12 eV, or −17 for Br 4p. A shell may have gaps between its marks, so its centre is a mean and needn't be a level. Weight in a distant band can pull a mark far out, and the centre too.", "The U lowers the filled states of the shell that it acts on and raises the empty ones, so these figures depend on its size.", "The shares of the highest filled and the lowest empty state are means over any states that are degenerate with them. Those within 0.3 eV can differ, since a flatter band nearby can outweigh that state.", "The rest of the states lies in shells that aren't named, such as most elements' outer s, or in no orbital, as between the atoms. Most metals' empty p shells aren't projected on, so their neighbours' counts and shares take in part of that weight.", "These states are calculated without spin–orbit coupling, which would split Br 4p.", "The remaining notes are on the crystal's structure and ground state.", "r²SCAN+U+rVV10 can choose the wrong magnetic order, or give one to a crystal that really has none."], "caution": "The crystal's structure or ground state is in some doubt; see the notes after the results.", "values": {"filled_shells": {"Mn 3d": {"electrons_per_atom": 5.2, "centre_eV": -3.22, "lower_mark_eV": -4.2, "upper_mark_eV": -1.0}, "Tc 4d": {"electrons_per_atom": 5.3, "centre_eV": -2.98, "lower_mark_eV": -4.3, "upper_mark_eV": -0.6}, "Br 4p": {"electrons_per_atom": 5.3, "centre_eV": -2.15, "lower_mark_eV": -4.1, "upper_mark_eV": -0.5}}, "shares_within_0.3_eV_of_the_valence_band_top_percent": {"Br 4p": 76, "Mn 3d": 19, "Tc 4d": 4, "the rest": 1}, "shares_within_0.3_eV_of_the_conduction_band_bottom_percent": {"Tc 4d": 77, "Br 4p": 20, "Mn 3d": 1, "the rest": 2}, "shares_of_the_highest_filled_state_percent": {"Br 4p": 76, "Mn 3d": 21, "Tc 4d": 3, "the rest": 1}, "shares_of_the_lowest_empty_state_percent": {"Tc 4d": 84, "Br 4p": 9, "Mn 3d": 3, "the rest": 4}}, "structure": {"cell": {"a": 6.511, "c": 6.356}, "sites": [["Mn", "1a", 0, 0, 0], ["Tc", "1b", 0, 0, 0.5], ["Br", "6k", 0.3143, 0, 0.2671]], "relaxed_in": "r²SCAN+U+rVV10 (U = 1.7 eV on Mn)", "starting_structure": "a calculated one from the Alexandria database"}, "ground_state": {"method": "r²SCAN+U+rVV10", "program": "our DFT code", "energy_above_hull_meV_per_atom": 29, "magnetic_order": "antiferromagnetic", "kind_of_order_is_decided_in_this_method": false}, "notes_on_the_results": {"notes": ["The remaining notes are on the crystal's structure and ground state.", "The crystal's relaxation began in space group C2/m with 8 atoms in the primitive cell, and ended within 0.03 Å of the higher symmetry of space group P-31m.", "The crystal lies 29 meV per atom above another structure of this formula, one from our own calculations in space group P312.", "The magnetic order is undecided, since the lowest states are too close to rank with confidence.", "The gap depends on the order: in r²SCAN+U+rVV10 and on the same k-points, another state, with a net moment of 2.0 μB per formula unit, has a gap that is 0.12 eV narrower.", "The crystal has moments on Tc, which has no U, and in our tests on such compounds the gap in r²SCAN+U+rVV10 was typically a third of HSE06's."]}, "run_times": {"this_property": ["Our DFT code, r²SCAN+U+rVV10 single point with density of states (16 atoms, 48 k-points, 405-point k-mesh for the density of states, spin-polarised): 89 s on 16 vCPUs (Intel Xeon)."]}}